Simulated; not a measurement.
{"formula": "BaIn4Se7", "space_group": "Pmn2_1", "property": "relaxed structure and formation energy", "method": {"name": "r²SCAN+rVV10", "program": "dft"}, "notes": ["The hull is built from a list of measured and predicted phases of these elements, in the same method. Most of those were relaxed by a learned potential and then loosely by DFT, which in a few left the potential's cell as it was.", "A label such as In1 counts that element's sites, in the structure's order.", "The formation energy is relative to bcc Ba, fcc In and trigonal Se.", "Our list of phases has no other structure of this formula, so none was compared.", "The gap in r²SCAN+rVV10 is typically 20 to 30% too narrow, by our tests."], "structure": {"cell": {"a": 16.298, "b": 6.844, "c": 6.39}, "sites": [["Ba", "2a", 0, 0.1301, 0], ["In", "4b", 0.1191, 0.6643, 0.3663], ["In", "4b", 0.2485, 0.1834, 0.3778], ["Se", "2a", 0, 0.8841, 0.4856], ["Se", "4b", 0.1052, 0.3043, 0.4721], ["Se", "4b", 0.1078, 0.694, 0.9623], ["Se", "4b", 0.2357, 0.1926, 0.9638]], "relaxed_in": "r²SCAN+rVV10", "before_relaxation": {"source": "a calculated one from the Alexandria database", "space_group": "Pmn2_1", "cell": {"a": 16.571, "b": 6.991, "c": 6.653}, "sites": [["Ba", "2a", 0, 0.1146, 0], ["In", "4b", 0.1197, 0.6612, 0.3162], ["In", "4b", 0.249, 0.178, 0.3282], ["Se", "2a", 0, 0.871, 0.4469], ["Se", "4b", 0.1064, 0.3023, 0.4178], ["Se", "4b", 0.1087, 0.7024, 0.9246], ["Se", "4b", 0.2382, 0.1923, 0.9246]]}}, "values": {"formation_energy_eV_per_atom": -0.977, "energy_above_hull_meV_per_atom": 34, "cohesive_energy_eV_per_atom": 3.62, "band_gap_eV": 1.65, "gap_is_direct": false, "least_direct_gap_eV": 1.67, "density_g_per_cm3": 5.36, "volume_Å3_per_atom": 29.7, "magnetic_order": "none", "dimensions_of_bonding": 3, "is_polar": true, "nearest_neighbours_Å": {"In–Se": 2.55, "Ba–Se": 3.47}, "neighbours": {"Ba": "12 Se at 3.47 to 4.25 Å [BaSe₁₂ anticuboctahedron]", "In1 and In2": "4 Se at 2.55 to 2.65 Å [InSe₄, with angles of 99 to 133°]", "Se1 and Se2": "2 In at 2.55 to 2.57 Å (98 to 100° apart) and 2 Ba at 3.53 to 3.97 Å", "Se3": "2 In at 2.55 and 2.60 Å (100° apart) and 2 Ba at 3.47 and 4.25 Å", "Se4": "3 In (2 at 2.64 and 1 at 2.65 Å) and 1 Ba at 3.87 Å"}, "shortest_distances_of_other_pairs_Å": {"In–In": 3.88}, "lowest_mixture_of_other_formulas": [{"formula": "BaIn2Se4", "space_group": "Fddd", "share_of_atoms": 0.583, "formation_energy_eV_per_atom": -1.252, "structure_is_from": "the Materials Project"}, {"formula": "In2Se3", "space_group": "I4_1/amd", "share_of_atoms": 0.417, "formation_energy_eV_per_atom": -0.674, "structure_is_by_analogy": true}], "energy_above_that_mixture_meV_per_atom": 34}, "notes_on_the_results": {"notes": ["DFT reaches this structure both by itself and after a learned potential has taken the relaxation's first steps. No distortion of lower symmetry was looked for, except any that an order of spins or orbitals brings, so the crystal may be unstable against one.", "Through its 12 Se, Ba shares faces with 2 Ba, edges with 2 Ba and 8 In, and corners with 10 In. Through its 4 Se, In1 shares edges with 2 Ba, and corners with 3 Ba and 5 In (In–Se–In 98 to 103°). Through its 4 Se, In2 shares edges with 2 Ba, and corners with 2 Ba and 6 In (In–Se–In 100 to 103°).", "No moments survive from a start with parallel spins.", "The band gap is indirect, from a point near k = (0.33, 0, 0) to Γ. At their nearest, the two edges' k-points lie 0.13 Å⁻¹ apart. The least direct gap lies at Γ. Here k is in the reciprocal axes of the conventional cell."], "on_the_method": {"known_error": "On compounds with a large volume per atom in our tests, it missed measured formation enthalpies by 0.06 eV per atom and volumes by 1.7% on average. Its competing phases and elements may have used any of our builds. Put on one zero, their energies agreed within 0.13 meV per atom in nine of ten, but about one magnetic run in fifty ended in another state."}}, "run_times": {"relaxation_and_ground_state": ["The learned potential PET-MAD, first guess at the structure, which DFT may not use (24 atoms): 15 s on 4 vCPUs (AMD EPYC).", "r²SCAN+rVV10 single point (24 atoms, 18 k-points, spin-polarised): 20 s on 16 vCPUs (AMD EPYC).", "r²SCAN+rVV10 single point, 2 runs (24 atoms): 51 s (60 k-points) and 72 s (18 k-points, spin-polarised) on 4 vCPUs.", "r²SCAN+rVV10 relaxation, 2 runs (24 atoms, 6 steps): 45 s (18 k-points) and 56 s (8 k-points) on 4 vCPUs.", "r²SCAN+rVV10 single point with band energies, 3 runs (24 atoms, 18 k-points): from 33 s (bands at 8 k-points) to 52 s (bands at 36 k-points) on 4 vCPUs, summing to 2.1 min.", "Together these used 30 vCPU-minutes."]}}